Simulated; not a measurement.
{"film": "borophosphosilicate glass with three B and two P to 14 Si", "gas": "H₂O", "method": "Plane-wave PAW DFT in VASP 6.6.1, at Γ, in fixed periodic cells with one neutral molecule or atom of the gas. The learned potential PET-MAD-S 1.6, with D3, proposed the sites and paths, and chose the optimiser's steps. Any structure here was then relaxed on r²SCAN+rVV10's own forces, with a cutoff of 400 eV and VASP's standard PAW datasets for most non-metals. Those settings also gave the vibrations, and leave multiple bonds such as N₂'s about 1% too long. Energies are single points at those structures, with more accurate datasets and a cutoff of 600 eV, in r²SCAN+rVV10, rev-vdW-DF2, PBE0-D3(BJ) and r²SCAN. The last lacks long-range dispersion, and any of them may prefer another site or path than the first's. Spin is assumed to be absent. Energies have no zero-point or thermal term, unless they say so.", "cells": "The film is modelled by 5 periodic cells, with no surface, which were chosen from 12 for a low energy and a wide gap. Each was built from chosen groups, with no dangling bond, by Wooten, Winer and Weaire's bond switching on our own rough springs, at a chosen 2.18 g/cm³, so its chemistry is assumed, and a deposited film has more defects. The learned potential PET-MAD-S 1.6 then relaxed each, with or without a brief anneal, and kept whichever of 40 or more local disturbances lowered it, and r²SCAN+rVV10 relaxed it to zero stress. This case tried 5 of them, with their atoms relaxed again in VASP.", "check_against_measurements": "This case has no verdict of its own. r²SCAN+rVV10's medians, with zero-point energy, were compared with measurements by marks that were set beforehand. Plain, melt-quenched amorphous SiO₂ passes, against silica glass. For He, Ne, H₂, O₂, Ar and N₂ the barriers to diffusion are off by 0.11 eV (14%) on average, and the permeabilities, at 200 to 1,000 °C, by a factor of 5. With Kr too, the permeabilities' activation energies are off by 0.16 eV (19%). Ar's barriers are too high, and O₂'s and N₂'s too low. SiO₂ of ordinary density that was built by bond switching is too open: its permeabilities are about 30 times too high, and their activation energies just miss their mark of 25%. A looser set of four barriers to diffusion, whose real films may differ from these cells, is off by 44%, and misses its mark of 35%. He's in amorphous ZrSiO₄ is within 1%, and water's is too low by under 10% in SiO₂ and by about a quarter in porous SiCOH, but H₂'s in hydrogenated carbon is six times too high. Against membranes that probably have pores or defects, with no mark, the activation energies of He and H₂ in SiC:H are six to eight times too high, and in the most methylated SiCOH, He's is about 20% too high and CO₂'s a third of the measured one. So a deposited film may pass a gas far more easily than these cells do.", "known_errors": "These are of the barrier to permeation in r²SCAN+rVV10, with percentages of the values' mean size. A case's cells scatter by 0.42 eV (37%) on average, as a standard deviation, so a median of five is itself rough. In cells of 22 films, nearly all of light elements, eight k-points or single points in a second code (our DFT code) each moved it by under 0.01 eV (under 1%) on average. Relaxing at the final settings moved it by 0.02 eV (1%), mostly through one cell that fell by a fifth. In the learned potential, eight copies of the cell with one molecule lowered it by 0.04 eV (3%) on average, and by up to 0.12 eV, in the 20 that converged. A harder search from another seed gave the same value, to 0.03 eV, in 24 of 28 cells, a lower one in two, a higher one in one, and no path in one. ", "film_alone": {"atoms_in_a_cell": {"Si": 28, "B": 6, "P": 4, "O": 75}, "density_g_per_cm3": 2.26, "median_gap_at_Γ_eV": {"r²SCAN+rVV10": 5.76, "rev-vdW-DF2": 5.02, "PBE0-D3(BJ)": 7.77, "r²SCAN": 5.89}}, "definitions": "A cell's path is the lowest that was found on which the gas can go on without end, in any one direction, through the periodic film. A window is a narrow place between two voids, and a top is a maximum of the energy along a path. The barrier to permeation is the highest top's energy minus the free gas's, and is negative where the whole path lies below that. The barrier to diffusion is that top's energy minus the cell's lowest site's, for a gas that has come to equilibrium among the sites. The gas has to stay whole, with no new covalent bond, though it may bind to a metal's ion, and H₂O, NH₃, HF and H₂ to any cation. Nothing here includes pinholes, cracks, grain boundaries, pores wider than a cell or transport after a reaction, any of which can carry far more in a real film. The potential searched the windows, dropping any hop in which the gas reacts, and it alone shows that a path joins up. DFT converged those of its tops that could be the highest, and their rivals, and then relaxed to both sides of the highest. A ring is a loop of the film's bonds at that top. The gas is followed in straight lines from the top to the minima on both sides, and may cross the smallest ring well before or after the top, which counts only if that ring is still whole. A larger ring is also named if one was found around the gas at the top. A top's lowest vibration is taken for the one along the path, and is left out. The gas's vibrations are harmonic, with the film held. One whose force constant is negative or under 0.05 eV/Å² is listed as soft, and is raised to that wherever it's used. The film's strain energy is that of its atoms as they stand, with the gas taken away, minus the relaxed film's. Two of the film's atoms count as bonded up to 0.33 Å beyond their covalent radii's sum, but not a metal to a metal, Si or Ge, nor two cations that only share an edge. A bond is listed as broken or made only if their distance also changes by more than 0.5 Å.", "cells_with_a_value": 5, "doubts": ["Some of these results are doubtful; see the notes after them."], "median_barrier_to_permeation_eV": {"r²SCAN+rVV10": -0.01, "rev-vdW-DF2": 0.11, "PBE0-D3(BJ)": 0.13, "r²SCAN": 0.2}, "methods_with_dispersion_agree_on_that": {"on_the_sign": false, "spread_eV": 0.14}, "median_barrier_to_diffusion_eV": {"r²SCAN+rVV10": 0.85, "rev-vdW-DF2": 0.87, "PBE0-D3(BJ)": 0.92, "r²SCAN": 0.84}, "r²SCAN+rVV10's_medians_with_the_gas's_zero-point_energy_eV": {"permeation": 0.09, "diffusion": 0.84}, "rough_permeability": {"about": "By transition-state theory at each cell's highest top alone: (kT/h) × (q_top/q_gas) × exp(−E/kT) × L²/(3V) ÷ RT. E is the barrier to permeation with no zero-point energy, L the path's repeat and V the cell's volume. q_top is the partition function of the gas's vibrations there, less the lowest, and q_gas the free ideal gas's in a unit volume, both from the bottoms of their wells. Every method takes r²SCAN+rVV10's vibrations. For a dilute gas, the flux through a film is this times the difference in pressure, divided by the thickness. It leaves out other paths and tops, tunnelling, the film's own motion and any change in the film on heating. It's therefore uncertain by a power of ten at best, and by many where the barrier is high, the film is cold or the cells differ. At 25 °C the median cell's lowest site would be half full at about 1e2 Pa, above which the gas isn't dilute and this may not hold.", "median_log10_of_mol_per_m_s_Pa": {"25 °C": {"r²SCAN+rVV10": -16.8, "rev-vdW-DF2": -18.8, "PBE0-D3(BJ)": -19.2, "r²SCAN": -20.3}, "200 °C": {"r²SCAN+rVV10": -16.5, "rev-vdW-DF2": -17.6, "PBE0-D3(BJ)": -17.9, "r²SCAN": -18.7}, "400 °C": {"r²SCAN+rVV10": -16.2, "rev-vdW-DF2": -17.0, "PBE0-D3(BJ)": -17.1, "r²SCAN": -17.8}, "900 °C": {"r²SCAN+rVV10": -15.8, "rev-vdW-DF2": -16.2, "PBE0-D3(BJ)": -16.4, "r²SCAN": -16.7}}, "r²SCAN+rVV10's_in_each_cell": {"25 °C": [-16.8, -20.0, -17.8, -16.8, -14.4], "200 °C": [-16.5, -18.5, -17.0, -16.3, -14.8], "400 °C": [-16.2, -17.8, -16.4, -16.0, -14.9], "900 °C": [-15.9, -16.8, -15.8, -15.6, -14.9]}}, "by_cell": {"cell 1": {"search": "The potential tried 73 windows and relaxed 101 hops among 75 sites, in 72,478 force calls. The path repeats after 11.8 Å. DFT was run at 5 of its 17 tops, and at 5 of rival paths. It found a dip beside the highest, and so searched on beyond that.", "highest_top": {"energy_above_the_free_gas_eV": {"r²SCAN+rVV10": -0.03, "rev-vdW-DF2": 0.08, "PBE0-D3(BJ)": 0.09, "r²SCAN": 0.17}, "r²SCAN+rVV10": {"it_is": "a converged saddle", "zero-point_energy_above_the_free_gas's_eV": 0.12, "gas's_wavenumbers_per_cm": [270, 310, 390, 620, 790, 1620, 3540, 3710], "gas's_bonds_Å": [0.973, 0.98], "nearest_contacts_Å": "H···O 1.77, O···Si 2.18, H···O 2.25, H···O 2.36, H···O 2.42, O···O 2.49", "gas's_Bader_charge": 0.01, "from_its_centre_to_the_untouched_film's_nearest_atom_Å": 2.13, "film's_largest_move_Å": "O 0.40", "film's_strain_energy_eV": 0.87, "film's_bonds_changed": "none", "gas's_atoms_from_its_centre_Å": "O 0.05 -0.02 -0.04; H -0.10 -0.02 0.92; H -0.77 0.40 -0.34", "film's_atoms_within_4_Å_of_that_centre": "Si 0.73 -2.04 -0.53; O -2.07 1.29 0.45; O 1.62 -1.72 0.79; O -0.84 -2.38 -0.32; O 1.23 -1.20 -1.89; O 1.75 0.78 1.92; Si 2.54 -0.56 1.41; O -2.48 -0.73 -1.52; Si -2.38 -1.97 -0.48; O 0.55 3.03 1.02; P -2.38 2.47 -0.36; Si 1.80 2.39 1.84; O -0.77 -1.78 2.97; O -1.82 2.46 -1.80; O -3.07 -1.64 0.95; O 3.62 -0.05 0.32; O 1.20 -3.57 -0.93; P 2.59 -1.37 -2.65"}}, "barrier_to_diffusion_eV": {"r²SCAN+rVV10": 0.95, "rev-vdW-DF2": 1.02, "PBE0-D3(BJ)": 1.0, "r²SCAN": 0.96}, "the_step_across_that_top_in_r²SCAN+rVV10": {"gas's_move_Å": 2.3, "film's_largest_move_Å": 0.6, "smallest_ring_found_that_the_gas_passes_through": "Si₆BPO₈", "top_above_the_minima_on_its_two_sides,_at_the_relaxations'_settings_eV": [0.48, 0.07]}}, "cell 2": {"search": "The potential tried 73 windows and relaxed 105 hops among 68 sites, in 68,668 force calls. The path repeats after 11.8 Å. DFT was run at 5 of its 10 tops, and at 11 of rival paths.", "highest_top": {"energy_above_the_free_gas_eV": {"r²SCAN+rVV10": 0.16, "rev-vdW-DF2": 0.32, "PBE0-D3(BJ)": 0.23, "r²SCAN": 0.36}, "r²SCAN+rVV10": {"it_is": "a converged saddle", "zero-point_energy_above_the_free_gas's_eV": 0.12, "gas's_wavenumbers_per_cm": [310, 380, 460, 600, 730, 1650, 3350, 3710], "gas's_bonds_Å": [0.97, 0.987], "nearest_contacts_Å": "H···O 1.58, H···O 1.83, O···Si 2.33, H···O 2.40, O···O 2.46, H···B 2.50", "gas's_Bader_charge": -0.01, "from_its_centre_to_the_untouched_film's_nearest_atom_Å": 2.04, "film's_largest_move_Å": "O 0.47", "film's_strain_energy_eV": 0.88, "film's_bonds_changed": "none", "gas's_atoms_from_its_centre_Å": "O 0.04 0.06 0.00; H -0.70 -0.22 0.60; H 0.11 -0.70 -0.59", "film's_atoms_within_4_Å_of_that_centre": "Si 0.89 1.94 -1.08; O -1.73 -1.26 1.20; O 0.36 0.97 -2.30; O 1.98 1.56 0.07; Si 2.54 0.21 0.71; O 0.08 -1.65 -2.16; O 1.77 -0.33 2.04; O -0.35 2.83 -0.50; O 2.71 -0.92 -0.45; Si 0.39 -0.38 -3.14; B -0.65 -2.75 -1.82; O -0.38 -3.35 -0.63; P -1.84 -1.27 2.65; O -2.62 1.94 -1.30; O -1.35 0.03 3.35; Si -1.75 3.32 -1.11; O -3.88 -0.02 -0.54; O 1.85 2.91 -1.96"}}, "barrier_to_diffusion_eV": {"r²SCAN+rVV10": 0.85, "rev-vdW-DF2": 0.87, "PBE0-D3(BJ)": 0.85, "r²SCAN": 0.84}, "the_step_across_that_top_in_r²SCAN+rVV10": {"gas's_move_Å": 4.3, "film's_largest_move_Å": 0.5, "smallest_ring_found_that_the_gas_passes_through": "Si₈B₂O₁₀", "larger_ring_found_around_the_gas_at_the_top": "Si₈B₂PO₁₁", "top_above_the_minima_on_its_two_sides,_at_the_relaxations'_settings_eV": [0.5, 0.56]}}, "cell 3": {"search": "The potential tried 71 windows and relaxed 91 hops among 68 sites, in 63,789 force calls. The path repeats after 11.6 Å. DFT was run at 6 of its 12 tops, and at 8 of rival paths.", "highest_top": {"energy_above_the_free_gas_eV": {"r²SCAN+rVV10": 0.06, "rev-vdW-DF2": 0.15, "PBE0-D3(BJ)": 0.22, "r²SCAN": 0.27}, "r²SCAN+rVV10": {"it_is": "a converged saddle", "zero-point_energy_above_the_free_gas's_eV": 0.1, "gas's_wavenumbers_per_cm": [150, 300, 380, 500, 550, 1630, 3700, 3790], "gas's_bonds_Å": [0.966, 0.972], "nearest_contacts_Å": "H···O 1.77, H···O 2.45, H···O 2.49, O···B 2.59, H···O 2.61, H···B 2.71", "gas's_Bader_charge": 0.0, "from_its_centre_to_the_untouched_film's_nearest_atom_Å": 1.98, "film's_largest_move_Å": "O 0.59", "film's_strain_energy_eV": 0.42, "film's_bonds_changed": "none", "gas's_atoms_from_its_centre_Å": "O -0.06 0.02 0.00; H 0.53 0.06 -0.76; H 0.50 -0.32 0.72", "film's_atoms_within_4_Å_of_that_centre": "O -1.15 0.98 2.07; O 1.90 -0.47 -1.74; B -2.19 0.37 1.44; O -2.29 -0.99 1.36; O 0.28 -2.40 -1.60; O 0.75 2.66 0.89; Si -0.06 2.16 2.21; O -0.68 -3.02 0.79; O 3.16 -0.50 0.25; O 1.05 2.66 -1.75; O 1.30 -1.09 2.91; B 3.17 -0.43 -1.09; P 1.53 -1.87 -2.37; Si -1.73 -2.40 1.83; Si 1.72 3.08 -0.33; O -3.26 1.10 1.00; Si 0.00 -3.62 -0.53; O 0.96 1.69 3.35; O 3.17 2.34 -0.20"}}, "barrier_to_diffusion_eV": {"r²SCAN+rVV10": 0.79, "rev-vdW-DF2": 0.69, "PBE0-D3(BJ)": 0.92, "r²SCAN": 0.79}, "the_step_across_that_top_in_r²SCAN+rVV10": {"gas's_move_Å": 3.4, "film's_largest_move_Å": 0.7, "smallest_ring_found_that_the_gas_passes_through": "Si₆B₃PO₁₀", "top_above_the_minima_on_its_two_sides,_at_the_relaxations'_settings_eV": [0.47, 0.63]}}, "cell 4": {"search": "The potential tried 73 windows and relaxed 83 hops among 61 sites, in 59,113 force calls. The path repeats after 12.0 Å. DFT was run at 1 of its 6 tops, and at 2 of rival paths.", "highest_top": {"energy_above_the_free_gas_eV": {"r²SCAN+rVV10": -0.01, "rev-vdW-DF2": 0.11, "PBE0-D3(BJ)": 0.13, "r²SCAN": 0.2}, "r²SCAN+rVV10": {"it_is": "a converged saddle", "zero-point_energy_above_the_free_gas's_eV": 0.11, "gas's_wavenumbers_per_cm": [240, 270, 290, 530, 620, 1620, 3700, 3780], "gas's_bonds_Å": [0.971, 0.971], "nearest_contacts_Å": "H···O 1.91, O···B 2.20, H···O 2.39, H···O 2.42, H···O 2.50, O···O 2.63", "gas's_Bader_charge": 0.02, "from_its_centre_to_the_untouched_film's_nearest_atom_Å": 2.12, "film's_largest_move_Å": "O 0.45", "film's_strain_energy_eV": 0.41, "film's_bonds_changed": "none", "gas's_atoms_from_its_centre_Å": "O -0.04 -0.05 0.01; H 0.92 -0.12 -0.06; H -0.22 0.89 -0.15", "film's_atoms_within_4_Å_of_that_centre": "B -0.72 -0.03 2.11; O -0.19 1.26 2.21; O -2.03 -0.19 1.72; O 2.55 0.50 -0.85; O 1.19 -0.96 -2.31; O -1.46 -1.37 -2.06; O -0.06 -1.07 2.73; Si -0.30 -0.66 -2.93; Si -2.98 0.69 0.75; O -2.25 2.13 0.64; O 2.28 1.76 1.31; O -0.50 0.96 -2.98; O -3.20 0.06 -0.71; Si 1.25 1.92 2.52; P 2.66 -0.44 -2.12; Si 3.32 1.60 0.09; Si -3.05 -1.06 -1.87"}}, "barrier_to_diffusion_eV": {"r²SCAN+rVV10": 0.69, "rev-vdW-DF2": 0.67, "PBE0-D3(BJ)": 0.73, "r²SCAN": 0.7}, "the_step_across_that_top_in_r²SCAN+rVV10": {"gas's_move_Å": 4.3, "film's_largest_move_Å": 0.3, "smallest_ring_found_that_the_gas_passes_through": "Si₅BPO₇", "top_above_the_minima_on_its_two_sides,_at_the_relaxations'_settings_eV": [0.41, 0.43]}}, "cell 5": {"search": "The potential tried 71 windows and relaxed 47 hops among 54 sites, in 33,460 force calls. The path repeats after 16.9 Å. DFT was run at 5 of its 18 tops, and at 3 of rival paths.", "highest_top": {"energy_above_the_free_gas_eV": {"r²SCAN+rVV10": -0.14, "rev-vdW-DF2": 0.0, "PBE0-D3(BJ)": -0.06, "r²SCAN": 0.05}, "r²SCAN+rVV10": {"it_is": "a converged saddle", "zero-point_energy_above_the_free_gas's_eV": 0.11, "gas's_wavenumbers_per_cm": [220, 260, 530, 540, 690, 1630, 3570, 3680], "gas's_bonds_Å": [0.973, 0.975], "nearest_contacts_Å": "H···O 1.80, H···O 1.94, O···O 2.54, H···P 2.58, H···P 2.58, O···O 2.62", "gas's_Bader_charge": -0.01, "from_its_centre_to_the_untouched_film's_nearest_atom_Å": 2.12, "film's_largest_move_Å": "O 0.55", "film's_strain_energy_eV": 0.48, "film's_bonds_changed": "none", "gas's_atoms_from_its_centre_Å": "O -0.02 -0.03 0.05; H -0.22 -0.33 -0.85; H 0.56 0.75 -0.01", "film's_atoms_within_4_Å_of_that_centre": "O -0.86 -1.95 1.49; O 1.86 -0.84 1.69; O -1.11 -0.45 -2.41; Si 0.74 -2.02 1.69; O 1.07 2.49 -0.69; P 0.65 2.31 -2.06; O -0.93 2.08 -2.23; P -1.87 0.80 -2.48; O 1.32 1.07 -2.76; O 1.28 -3.05 0.56; O -2.31 1.04 2.33; O -3.02 0.96 -1.48; Si -2.34 -2.37 1.08; O -2.64 -2.29 -0.54; O -0.03 1.82 3.31"}}, "barrier_to_diffusion_eV": {"r²SCAN+rVV10": 0.9, "rev-vdW-DF2": 0.9, "PBE0-D3(BJ)": 0.94, "r²SCAN": 0.89}, "the_step_across_that_top_in_r²SCAN+rVV10": {"gas's_move_Å": 3.5, "film's_largest_move_Å": 0.3, "smallest_ring_found_that_the_gas_passes_through": "Si₇BP₃O₁₁", "top_above_the_minima_on_its_two_sides,_at_the_relaxations'_settings_eV": [0.23, 0.49]}}}, "notes_on_the_results": {"doubts": ["The search in cell 1 stopped at its limit, so a lower path is more likely to have been missed there.", "The search in cell 2 stopped at its limit, so a lower path is more likely to have been missed there.", "The search in cell 4 stopped at its limit, so a lower path is more likely to have been missed there."]}, "run_times": ["r²SCAN+rVV10 relaxation and vibrations of the free gas, in VASP (3 atoms): 507 s on 16 vCPUs (Intel Xeon).", "single points in r²SCAN+rVV10, then rev-vdW-DF2, then r²SCAN, then PBE0-D3(BJ), in VASP, 16 runs (3 to 116 atoms): 158 to 2,157 s each on 16 vCPUs (AMD EPYC, Intel Xeon).", "r²SCAN+rVV10 relaxation of the film alone, in VASP, 13 runs (113 atoms): 241 to 996 s each on 16 vCPUs (AMD EPYC, Intel Xeon).", "the search for sites and paths with the learned potential PET-MAD-S 1.6, 5 runs (116 atoms): 3,807 to 10,618 s each on 16 vCPUs (AMD EPYC, Intel Xeon).", "r²SCAN+rVV10 relaxation of the gas at a site, in VASP, 17 runs (116 atoms): 170 to 506 s each on 16 vCPUs (AMD EPYC, Intel Xeon).", "r²SCAN+rVV10 search for the saddle at a top, in VASP, 52 runs (116 atoms): 341 to 3,237 s each on 16 vCPUs (AMD EPYC, Intel Xeon).", "r²SCAN+rVV10 relaxations from both sides of the highest top, in VASP, 5 runs (116 atoms): 1,551 to 2,343 s each on 16 vCPUs (AMD EPYC).", "single points in r²SCAN+rVV10, in VASP, 10 runs (113 atoms): 202 to 426 s each on 16 vCPUs (AMD EPYC, Intel Xeon).", "r²SCAN+rVV10 vibrations of the gas in the held film, in VASP, 10 runs (116 atoms): 805 to 1,493 s each on 16 vCPUs (AMD EPYC, Intel Xeon)."]}